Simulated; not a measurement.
{"formula": "SrCa2ZnN", "space_group": "P4/mmm", "property": "Bader charges", "method": {"name": "r²SCAN+rVV10, with Bader's analysis of the density", "program": "our DFT code", "known_error": "In our tests on over 100 crystals, our DFT code's and VASP's mean charges of an element differed by 0.01 e in the median, and by about 0.3 e at most, in perchlorates, where our DFT code's match a calculation with all the electrons."}, "notes": ["A Bader charge is not an oxidation state: in a salt it's usually smaller, and in an alloy it also counts how the atoms share the space.", "Our own script averages the atoms' charges, and gives any maximum of the density on a bond between two like atoms of a non-metal or metalloid to those atoms.", "Electrons between the atoms, as in an electride, count as an atom's unless the density has a maximum there."], "caution": "The crystal's structure or ground state is in some doubt; see the notes after the results.", "structure": {"cell": {"a": 4.875, "c": 5.2}, "sites": [["Sr", "1a", 0, 0, 0], ["Ca", "2e", 0, 0.5, 0.5], ["Zn", "1c", 0.5, 0.5, 0], ["N", "1b", 0, 0, 0.5]], "relaxed_in": "r²SCAN+rVV10", "starting_structure": "a calculated one from the Alexandria database"}, "values": {"mean_charges_e": {"Sr": 1.29, "Ca": 1.33, "Zn": -1.87, "N": -2.08}, "mean_basin_volumes_Å3": {"Sr": 20.7, "Ca": 16.1, "Zn": 49.4, "N": 21.4}}, "ground_state": {"method": "r²SCAN+rVV10", "program": "our DFT code", "energy_above_hull_meV_per_atom": 85, "magnetic_order": "antiferromagnetic"}, "notes_on_the_results": {"notes": ["The remaining notes are on the crystal's structure and ground state.", "Only some starts reach its moments, and DFT often gives such a metal moments that the real one lacks, so this one's may not be real.", "The ground state's bands, in r²SCAN+rVV10, touch or overlap only slightly, and that functional can close a real gap."]}, "run_times": {"this_property": ["Our DFT code, r²SCAN+rVV10 single point with Bader charges (10 atoms, 7×7×7 k-mesh, spin-polarised): 32 s on 16 vCPUs (Intel Xeon)."]}}